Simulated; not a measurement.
{"step": "Al(dmap)I2* → Al(dmap)I* + I*", "abbreviations": {"dmap": "1-dimethylamino-2-propoxide, C5H12NO"}, "face": "θ-CuAl₂(001)", "about": "Part of a network of reactions for the thermal atomic layer deposition of CuAl2 on itself. The slab was cut from the crystal at rev-vdW-DF2's lattice (a = 6.044, c = 4.870 Å), and is 7.1 Å thick, with its lowest 55% of atoms held and Al outermost. In rev-vdW-DF2 it had the lowest surface energy of 29 endings of 9 low-index faces that aren't polar, each in its smallest cell, at chemical potentials midway between those of the film's equilibria with its two neighbouring solids. In rev-vdW-DF2's tests of this slab with Cl, CO and an adatom, a finer k-mesh than the energies' moved an energy of adsorption by up to 0.07 eV (5.8%), a wider cell (where the site was the same) by 0.02 eV (1.8%), and more held layers by 0.10 eV (8.0%), where the percentages are of those energies' mean size. The film is taken to be this form of the crystal, though it may grow in another, or be amorphous.", "method": "Plane-wave PAW DFT in our DFT code. rev-vdW-DF2 made the structures and vibrations, from starts that learned potentials proposed, and r²SCAN+rVV10, optB88-vdW and RPBE are single points on those structures. optB88-vdW is close kin to rev-vdW-DF2, so their agreement shows little, and RPBE has no dispersion, so it binds large fragments too weakly. A star marks what is adsorbed. Each fragment is alone in its cell on a clean face, where a film that grows is crowded and rough. Energies are electronic, with no zero-point energy unless they say so. The slab is Al80Cu30, with its lowest 60 atoms held, in a cell of 1.83 nm² by 27.5 Å, with a dipole correction. Its k-mesh is 2×2 shifted for structures and 3×3 for energies, which are extrapolated from a Gaussian smearing of 0.2 eV. Each energy had a search for lower electronic states. rev-vdW-DF2's also tested for a magnet, and the other methods have spin only where it found one. Wavenumbers are with the slab held still, so by the reduced mass the stretch of a bond to one of its atoms is too low, by up to about half where that atom is much the lighter. Reactants and products are each at their lowest found, and apart, from runs that aren't among those timed here. Free molecules and solids were relaxed in rev-vdW-DF2 too, in cells and meshes of their own, and each method has one cutoff for them and the slab. Atoms count as bonded within 1.22 times the sum of their covalent radii plus 0.1 Å, and hollows of different stacking aren't told apart.", "search": "The learned potential PET-MAD began 18 scans and 40 guesses with the bonds half made, and refined the lowest, which it also tried at 24 other places. Another learned potential climbed from 32 copies of the lowest tops. DFT tried 3 of the lowest paths, and a lower one may exist. Moves between sites and conformers are taken to be faster than the step. One calculator jumped between all these structures, which is the likely cause of any warning on its trajectory's energy.", "known_errors": ["Against 15 barriers of small molecules on Ru, Rh, Ir and NiAl, derived from measurements (three are those of functionals that match molecular beams, one of them RPBE), the mean absolute error was 0.41 eV (46% of the mean size) in rev-vdW-DF2, 0.50 (55%) in r²SCAN+rVV10, 0.35 (39%) in optB88-vdW and 0.16 (18%) in RPBE. On average rev-vdW-DF2 put the 7 from the gas 0.56 eV (77%) too low, the 5 splittings on the surface 0.29 eV (31%) too low and the 3 recombinations 0.28 eV (22%) too high. In rev-vdW-DF2, 29 differences between them of over 0.2 eV (0.87 on average) were 58% off, and 86% had the right sign. So rev-vdW-DF2 missed our pass mark (0.2 eV and 25%, with differences under 50% off and 85% right in sign). RPBE met it. Trends between faces are barely tested. No measured case had a halogen, a precursor or a large ligand, or was on Mo or a silicide.", "In all 26 whole reactions that were checked against tabulated enthalpies (of metal halides, carbonyls and RuO₄), all four methods put the way from the gaseous precursor to the film too far uphill, by a mean 1.6 to 1.9 eV a molecule (47% to 57% of the mean size). Their spread doesn't show this error, and how it's shared among the steps is unknown.", "A random 162 steps were searched again on PET-MAD alone, about three times as hard and from another seed. In rev-vdW-DF2 its top was over 0.1 eV lower (about 14% of a typical barrier) in 24, and that much higher in 11. Only 10 of the lower ones were converged saddles that lead to the products, and those were at most 0.5 eV lower.", "As a test of the program alone, VASP made r²SCAN+rVV10 single points on the same structures for 1099 steps of smaller fragments without spin. Its barriers differed from our DFT code's by a mean 0.004 eV (0.6% of their mean size), and by at most 0.03."], "outcome": "The top is a saddle that was converged on DFT's forces, with a negative curvature along its mode. DFT relaxations from its two sides gave the structures before and after it. Those could stop at 0.05 eV/Å, so either may be a shelf and no true minimum.", "top_above_the_reactants_eV": {"rev-vdW-DF2": 0.05, "r²SCAN+rVV10": 0.09, "optB88-vdW": 0.04, "RPBE": 0.01, "range": "0.08 eV, of values near zero (0.05 eV without RPBE)"}, "top_above_the_free_molecule_eV": {"rev-vdW-DF2": -2.1, "r²SCAN+rVV10": -2.09, "optB88-vdW": -2.23, "RPBE": -0.61, "range": "1.62 eV, 92% of their mean size (0.14 eV without RPBE)", "signs": "agree"}, "reaction_energy_eV": {"rev-vdW-DF2": 0.0, "r²SCAN+rVV10": -0.1, "optB88-vdW": 0.03, "RPBE": -0.17, "range": "0.20 eV, of values near zero (0.13 eV without RPBE)", "signs": "too near zero to tell"}, "rates": {"about": "By transition-state theory, at kT/h over the highest in free energy of the top and the two sides, with no tunnelling, diffusion or count of equivalent paths. Where two fragments meet, a constant is per site, and is to be multiplied by both coverages. The adsorbate's atoms vibrate harmonically on a rigid slab, with imaginary modes and those under 50 cm⁻¹ raised to that, which understates the entropy of what is loosely bound.", "°C": [200, 300, 400], "forward": {"rev-vdW-DF2_zero_point_change_to_the_top_eV": 0.0, "rev-vdW-DF2_prefactor_over_the_top_at_300_°C_per_s": "2.0e+12", "log10_rate_constant_per_s": {"rev-vdW-DF2": [11.8, 11.9, 12.0], "r²SCAN+rVV10": [11.4, 11.5, 11.7], "optB88-vdW": [11.9, 12.0, 12.0], "RPBE": [12.2, 12.2, 12.2], "range": [0.8, 0.7, 0.5], "range_without_RPBE": [0.5, 0.5, 0.3]}}, "backward": {"rev-vdW-DF2_zero_point_change_to_the_top_eV": 0.0, "rev-vdW-DF2_prefactor_over_the_top_at_300_°C_per_s": "1.3e+12", "log10_rate_constant_per_s": {"rev-vdW-DF2": [11.6, 11.7, 11.7], "r²SCAN+rVV10": [10.1, 10.4, 10.7], "optB88-vdW": [11.9, 12.0, 12.0], "RPBE": [10.1, 10.4, 10.7], "range": [1.8, 1.6, 1.3], "range_without_RPBE": [1.8, 1.6, 1.3]}}, "from_the_gas": {"about": "Of an ideal gas that is trapped at every collision, and then either leaves or takes this step, on 15 sites a nm².", "collisions_per_site_and_s_at_10_Pa": [4100.0, 3700.0, 3500.0], "log10_chance_per_collision": {"rev-vdW-DF2": [0.0, 0.0, 0.0], "r²SCAN+rVV10": [0.0, 0.0, 0.0], "optB88-vdW": [0.0, 0.0, 0.0], "RPBE": [-0.4, -1.2, -1.9], "range": [0.4, 1.2, 1.9], "range_without_RPBE": [0.0, 0.0, 0.0]}}}, "in_rev-vdW-DF2": {"apart": {"Al(dmap)I2*": "Al to 2 Al; O to 1 Al; I to 1 Al", "Al(dmap)I*": "Al to 3 Al; O to 1 Al", "I*": "I to 2 Al"}, "along_the_path": {"before": {"eV_against_the_top_on_the_structures_mesh": -0.06, "parting_Al1–I22_Å": 3.05, "bonded": "Al to 2 Al; O to 1 Al; I to 1 Al"}, "top": {"eV_against_the_top_on_the_structures_mesh": 0.0, "parting_Al1–I22_Å": 3.68, "bonded": "Al to 3 Al; O to 1 Al; I to 1 Al"}, "after": {"eV_against_the_top_on_the_structures_mesh": -0.09, "parting_Al1–I22_Å": 4.68, "bonded": "Al to 3 Al; O to 1 Al; I to 1 Al"}}, "at_the_top": {"bonds_to_the_slab_Å": {"Al1–Al(s)": [2.57, 2.92, 3.15], "O8–Al(s)": [1.9], "I22–Al(s)": [2.82]}, "own_bonds_Å": {"C2–C6": 1.52, "Al1–O8": 1.86, "C6–O8": 1.45, "C6–C9": 1.53, "Al1–N12": 2.08, "C9–N12": 1.49, "N12–C13": 1.48, "N12–C17": 1.49, "Al1–I21": 2.61}, "bader_charge_e": -1.22, "bader_charges_e": {"Al1": 1.17, "C2": 0.02, "C6": 0.46, "O8": -1.44, "C9": 0.28, "N12": -1.13, "C13": 0.29, "C17": 0.27, "I21": -0.71, "I22": -0.68}, "work_function_eV": {"clean": 4.06, "with_it": 3.41}, "largest_move_of_a_slab_atom_Å": 0.3, "wavenumbers_cm-1": "13i 31 34 39 48 51 81 82 85 127 142 154 189 197 239 257 262 287 307 317 369 394 419 482 490 516 621 817 829 908 915 983 1003 1035 1071 1083 1112 1169 1172 1226 1264 1296 1325 1353 1359 1392 1414 1424 1428 1431 1442 1443 1450 1455 2892 2922 2923 2930 2936 2991 3004 3005 3016 3016 3034 3048", "structure_Å": "Al1 0.00 0.00 2.30; C2 2.30 2.99 3.54; H3 2.93 2.11 3.71; H4 2.30 3.62 4.44; H5 2.72 3.58 2.71; C6 0.88 2.55 3.21; H7 0.27 3.43 2.93; O8 0.86 1.64 2.08; C9 0.25 1.81 4.40; H10 1.01 1.17 4.87; H11 -0.12 2.53 5.15; N12 -0.86 0.92 3.95; C13 -1.27 0.03 5.06; H14 -2.08 -0.63 4.71; H15 -1.63 0.63 5.91; H16 -0.42 -0.59 5.37; C17 -2.02 1.72 3.50; H18 -2.82 1.04 3.17; H19 -2.39 2.35 4.33; H20 -1.74 2.37 2.65; I21 1.86 -1.47 3.39; I22 -1.95 -3.09 2.71; Al(s) 1.07 2.15 0.26; Al(s) -1.34 -0.14 0.11; Al(s) 1.41 -1.03 -0.05; Al(s) -0.79 -3.32 0.15"}}, "notes": ["Whatever has over nine atoms other than H is in a wider cell than the rest. Each energy is taken against its own cell's clean slab.", "No barrier was sought between the gas and its adsorbed state."], "run_times": ["a search for a fragment's poses with the learned potential PET-MAD (132 atoms): 825 s on 16 vCPUs (AMD EPYC).", "a search for a step's saddles with the learned potential PET-MAD (132 atoms): 1,148 s on 16 vCPUs (AMD EPYC).", "rev-vdW-DF2 search for a saddle and its ends in our DFT code, with the learned potential PET-MAD choosing the steps (132 atoms): 1,702 s on 16 vCPUs (Intel Xeon).", "rev-vdW-DF2 relaxation of a slab in our DFT code (110 atoms): 31 s on 16 vCPUs (AMD EPYC).", "rev-vdW-DF2 single point on a slab in our DFT code, with a search for lower electronic states, 3 runs (110 to 132 atoms): 26 to 293 s each on 16 vCPUs (AMD EPYC).", "r²SCAN+rVV10 single point on a slab in our DFT code, with a search for lower electronic states, 2 runs (110 to 132 atoms): 165 to 525 s each on 16 vCPUs (AMD EPYC, Intel Xeon).", "optB88-vdW single point on a slab in our DFT code, with a search for lower electronic states, 2 runs (110 to 132 atoms): 61 to 70 s each on 16 vCPUs (AMD EPYC).", "RPBE single point on a slab in our DFT code, with a search for lower electronic states, 2 runs (110 to 132 atoms): 47 to 99 s each on 16 vCPUs (AMD EPYC).", "searches for saddles and their ends with a learned potential, and not DFT (132 atoms): 19 s on one shared H100.", "rev-vdW-DF2 force constants of an adsorbate by finite differences in our DFT code, 4 runs (132 atoms): 935 to 1,373 s each on 16 vCPUs (AMD EPYC, Intel Xeon)."]}